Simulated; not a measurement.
{"fragment": "SiH3SiH2SiH2", "formula": "Si3H7", "face": "NbSi₂(10-12)", "about": "Part of a network of reactions for the thermal atomic layer deposition of NbSi2 on itself. The slab was cut from the crystal at rev-vdW-DF2's lattice (a = 4.810, c = 6.607 Å), and is 7.6 Å thick, with its lowest 52% of atoms held and Si outermost. In rev-vdW-DF2 it had the lowest surface energy, by only 1 to 3%, of 24 endings of 6 low-index faces that aren't polar, each in its smallest cell, at chemical potentials midway between those of the film's equilibria with its two neighbouring solids. In rev-vdW-DF2's tests of this slab with Cl, CO and an adatom, a finer k-mesh than the energies' moved an energy of adsorption by up to 0.006 eV (0.5%), a wider cell (where the site was the same) by 0.01 eV (1.0%), and more held layers by 0.03 eV (2.5%), where the percentages are of those energies' mean size.", "method": "Plane-wave PAW DFT. rev-vdW-DF2 made the structures and vibrations, from starts that learned potentials proposed, and r²SCAN+rVV10, optB88-vdW and RPBE are single points on those structures. optB88-vdW is close kin to rev-vdW-DF2, so their agreement shows little, and RPBE has no dispersion, so it binds large fragments too weakly. A star marks what is adsorbed. Each fragment is alone in its cell on a clean face, where a film that grows is crowded and rough. Energies are electronic, with no zero-point energy unless they say so. The slab is Nb27Si60, with its lowest 45 atoms held, in a cell of 1.53 nm² by 25 Å, with a dipole correction. Its k-mesh is 2×2 shifted for structures and 3×3 shifted for energies, which are extrapolated from a Gaussian smearing of 0.2 eV. Each energy had a search for lower electronic states. rev-vdW-DF2's also tested for a magnet, and the other methods have spin only where it found one. Free molecules and solids were relaxed in rev-vdW-DF2 too, in cells and meshes of their own, and each method has one cutoff for them and the slab. Atoms count as bonded within 1.22 times the sum of their covalent radii plus 0.1 Å, and hollows of different stacking aren't told apart. Wavenumbers are with the slab held still, so by the reduced mass the stretch of a bond to one of its atoms is too low, by up to about half where that atom is much the lighter.", "search": "The learned potential PET-MAD relaxed 112 starts, which were made by docking it at random sites. It then tried 64 changes to the lowest. Another learned potential relaxed 144 more starts. DFT relaxed 6 of the proposed structures.", "known_errors": ["Against 9 binding energies of H, O and small molecules on Ru, Rh and Ir, derived from measurements, the mean absolute error was 0.33 eV (29% of the mean size) in rev-vdW-DF2, 0.49 (43%) in r²SCAN+rVV10, 0.33 (29%) in optB88-vdW and 0.29 (25%) in RPBE. In rev-vdW-DF2, all of them were too strong. RPBE's error is mostly that of NH₃ and two alkanes, which it binds too weakly or not at all. In rev-vdW-DF2, 7 differences between them of over 0.2 eV (0.61 on average) were 25% off, and 100% had the right sign. So rev-vdW-DF2 missed our pass mark (0.2 eV and 25%, with differences under 50% off and 85% right in sign). Trends between faces are barely tested. No measured case had a halogen, a precursor or a large ligand, or was on Mo or a compound.", "A random 75 early fragments were searched again, about three times as hard and from another seed. In rev-vdW-DF2 that found a state over 0.1 eV lower (3% of a mean formation energy) in 6 of them, by at most 0.8 eV. The larger ones among them had had about 50 to 65 starts on PET-MAD, where later ones have 112."], "first_starts_that_became_something_else_on_PET-MAD": {"SiH3SiHSiH2* + H*": 10, "SiH2SiH2SiH2* + H*": 10, "SiH3SiH2* + SiH2*": 4, "SiH3SiH2SiH* + H*": 4, "others": 3}, "formation_energy_eV": {"reaction": "3 SiH4(g) → SiH3SiH2SiH2* + 2.5 H2(g)", "rev-vdW-DF2": -1.7, "r²SCAN+rVV10": -1.75, "optB88-vdW": -1.41, "RPBE": -0.43, "range": "1.32 eV, 100% of their mean size (0.34 eV without RPBE)", "signs": "agree"}, "in_rev-vdW-DF2": {"bonded": "Si to 1 Nb and 1 Si; H to 1 Nb (×3); Si to 2 Nb and 1 Si", "bonds_to_the_slab_Å": {"Si1–Si(s)": [2.33], "Si1–Nb(s)": [2.86], "H2–Nb(s)": [2.06], "Si7–Si(s)": [2.64], "Si7–Nb(s)": [2.73, 2.76], "H9–Nb(s)": [1.92], "H10–Nb(s)": [1.93]}, "own_bonds_Å": {"Si1–H2": 1.59, "Si1–H3": 1.5, "Si1–Si4": 2.34, "Si4–H5": 1.5, "Si4–H6": 1.5, "Si4–Si7": 2.37, "Si7–H8": 1.51, "Si7–H9": 1.72, "Si7–H10": 1.68}, "bader_charge_e": -0.58, "bader_charges_e": {"Si1": 1.04, "Si4": 1.35, "Si7": 1.25}, "work_function_eV": {"clean": 4.98, "with_it": 4.71}, "d_band_centre_of_the_bonded_atoms_when_clean_eV": 0.62, "largest_move_of_a_slab_atom_Å": 0.15, "wavenumbers_cm-1": "77 108 141 161 189 223 296 365 405 434 449 459 533 546 607 623 630 686 700 868 998 1081 1204 1344 1392 1558 2028 2101 2107 2125", "poses_and_their_eV_above_it_on_the_structures_mesh": [["Si to 1 Nb and 1 Si; H to 1 Nb (×3); Si to 2 Nb and 1 Si", 0.0], ["Si to 2 Nb and 1 Si (×2); H to 1 Nb (×3)", 0.12], ["Si to 1 Nb and 1 Si; Si to 2 Nb and 1 Si; H to 1 Nb", 0.36]], "structure_Å": "Si1 0.00 0.00 1.40; H2 -0.42 -1.45 0.89; H3 -1.27 0.51 2.02; Si4 1.92 0.03 2.73; H5 1.63 0.94 3.89; H6 2.34 -1.31 3.25; Si7 3.63 0.94 1.36; H8 4.57 1.66 2.30; H9 2.89 2.40 0.83; H10 4.66 -0.38 1.26; Nb(s) -0.04 -1.34 -1.13; Si(s) 0.75 1.23 -0.43; Nb(s) 3.22 2.22 -1.05; Nb(s) 4.59 -0.64 -0.65; Si(s) 5.67 1.81 -0.05"}, "doubts": ["Some of these results are doubtful; see the notes after them."], "notes_on_the_results": {"doubts": ["In DFT 2 of its 6 starts didn't stay whole, and the lowest of those became SiH2SiH2* + SiH3*, so this minimum may be a high and short-lived one, whose energy is no guide to how strongly the face binds it."]}, "run_times": ["a search for a fragment's poses with the learned potential PET-MAD (97 atoms): 736 s on 16 vCPUs (AMD EPYC).", "relaxations with a learned potential, and not DFT (97 atoms): 29 s on one shared H100.", "rev-vdW-DF2 relaxation of a slab, 7 runs (87 to 97 atoms): 33 to 252 s each on 16 vCPUs (AMD EPYC, Intel Xeon).", "rev-vdW-DF2 single point on a slab, with a search for lower electronic states, 3 runs (87 to 97 atoms): 16 to 250 s each on 16 vCPUs (AMD EPYC).", "r²SCAN+rVV10 single point on a slab, with a search for lower electronic states, 2 runs (87 to 97 atoms): 89 to 193 s each on 16 vCPUs (AMD EPYC).", "optB88-vdW single point on a slab, with a search for lower electronic states, 2 runs (87 to 97 atoms): 48 to 72 s each on 16 vCPUs (AMD EPYC).", "RPBE single point on a slab, with a search for lower electronic states, 2 runs (87 to 97 atoms): 24 to 60 s each on 16 vCPUs (AMD EPYC).", "rev-vdW-DF2 force constants of an adsorbate by finite differences in the DFT code, 2 runs (97 atoms): 529 to 555 s each on 16 vCPUs (AMD EPYC)."]}